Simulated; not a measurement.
{"formula": "BaRu2Ge2", "space_group": "Fddd", "property": "electron–phonon coupling and superconductivity", "method": {"name": "Harmonic phonons and their coupling to the electrons by linear response in r²SCAN, without spin–orbit coupling, and then the isotropic Eliashberg equations, with an assumed μ* of 0.13, the conventional value (arXiv:cond-mat/9604124), which we take at the phonons' root mean square energy", "program": "dft", "known_error": "In our tests on 39 superconductors it gave 0.3 to 5.5 times the measured transition temperature, and typically 1.3 times, on 20 its λ was typically 1.5 times the value inferred from experiment, and a few metals that hardly superconduct, or don't, got transitions of up to 12 K."}, "notes": ["The mesh of phonons stands for a supercell 12 Å wide. The electrons' smearing of 0.4 eV, with which the phonons were calculated, can hide a weak charge-density wave. For the sums over the Fermi surface, the phonons and their coupling were interpolated onto a much denser mesh.", "A transition temperature of zero means that none was found down to 0.1 K."], "caution": "Some of these results are doubtful; see the notes after them.", "values": {"electron_phonon_coupling_lambda": 0.2, "lambda_by_the_element_that_moves": {"Ba": 0.06, "Ru": 0.07, "Ge": 0.08}, "three_lowest_branches_share_of_lambda_percent": 21, "most_strongly_coupled_share_of_the_zone_that_gives_half_of_lambda_percent": 33, "superconducting_temperature_K": 0.0, "superconducting_temperature_at_other_mu_star_K": {"0.10": 0, "0.16": 0}, "superconducting_temperature_anisotropic_K": 0.0, "sommerfeld_coefficient_with_phonon_enhancement_mJ_per_K2_per_mol_of_formula_units": 4.7, "states_of_both_spins_at_fermi_level_per_eV_per_atom": 0.33, "plasma_energy_eV": 1.7, "root_mean_square_fermi_speed_1e6_m_per_s": 0.26, "coupling_weighted_logarithmic_mean_phonon_energy_meV": 14, "coupling_weighted_root_mean_square_phonon_energy_meV": 19, "lambda_times_mean_square_phonon_energy_meV2": 70, "phonon_energy_below_which_half_of_lambda_lies_meV": 14, "highest_phonon_energy_meV": 40}, "structure": {"origin_choice": 2, "cell": {"a": 6.479, "b": 10.573, "c": 12.61}, "sites": [["Ba", "8a", 0.125, 0.125, 0.125], ["Ru", "16g", 0.125, 0.125, 0.5012], ["Ge", "16f", 0.125, 0.4487, 0.125]], "relaxed_in": "r²SCAN", "starting_structure": "a calculated one from the Materials Project"}, "ground_state": {"method": "r²SCAN", "program": "dft", "energy_above_hull_meV_per_atom": 0, "magnetic_order": "none"}, "notes_on_the_results": {"notes": ["The density of states is averaged over much less than 0.1 eV, and a mean over that range differs from it.", "With an eighth of the points on the mesh for the Fermi surface, λ comes out within 1%. The density of states on the mesh for the Fermi surface is 4% above the converged one, so λ is probably about as much too high. The figure that is given for the states at the Fermi level is the converged one, and not the mesh's. The phonons' own mesh wasn't refined. The phonons were calculated directly at none of the wavevectors that would double the primitive cell, so an instability there could be missed."]}, "run_times": {"this_property": ["r²SCAN single point, 2 runs (10 atoms): 9 s (45 k-points) and 33 s (384 k-points) on 4 vCPUs (Intel Xeon).", "r²SCAN relaxation (10 atoms, 192 k-points, 3 steps): 6 s on 16 vCPUs (AMD EPYC).", "r²SCAN DFPT electron–phonon coupling with its ground state, Boltzmann resistivity and Eliashberg equations (10 atoms, 243 k-points, 9-point q-mesh, 4,608-point fine k- and q-mesh): 75 min on 60 vCPUs (Intel Xeon).", "Together these used 75 vCPU-hours."]}}